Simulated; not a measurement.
{"series": "Permittivity and gap: anatase TiO₂ with 1 Mg for Ti in 16 formula units, made neutral, in the lowest arrangement found, stress-free", "what_changes": "what makes it neutral", "about": "These values are gathered from the members' own records, and the series may have further members that aren't given here. A pair of members is compared in the methods that have both. The methods disagree on it if two put it in opposite orders, each by more than any stated margin, and it's otherwise too close to tell if one is within that margin. Signs are counted likewise. A percentage is null where the mean size is within the margin. Agreement between methods doesn't show that they're right.", "quantities": [{"quantity": "1000 over the mean static permittivity", "methods_and_checks": ["DFT in VASP at 0 K, in small ordered cells, from structures that the learned potential PET-MAD proposed. Each functional has its own relaxations. A ferroelectric cell's permittivity is that of one frozen domain. So a dopant or strain that makes it more polar can lower it here, and yet raise it at room temperature, by bringing the Curie point nearer. No such permittivity has a check against measurements. Of the checks against measurements that bear on such cells, r²SCAN+rVV10 passed 1 and missed 3, as the members' records say. It missed the check of changes with doping and alloying. A doped cell is one arrangement in one shape of cell, either of which can decide the sign of a change."], "members": [{"member": "1 O vacancy", "note": "By formal charges, its ions' shifts give a polarisation in µC/cm² of 1.4 in r²SCAN+rVV10, 1.6 in PBEsol and 1.4 in the LDA. Its own record lists a doubt.", "r²SCAN+rVV10": 23.1, "PBEsol": 20.3, "LDA": 25.5}, {"member": "1 W for Ti", "note": "As the cell repeats, its added Mg and W atoms form endless rows of sites under 4 Å apart. By formal charges, its ions' shifts give a polarisation in µC/cm² of 1.9 in r²SCAN+rVV10, 1.9 in PBEsol and 1.9 in the LDA.", "r²SCAN+rVV10": 22.1, "PBEsol": 19.4, "LDA": 24.0}, {"member": "1 interstitial Mg", "note": "By formal charges, its ions' shifts give a polarisation in µC/cm² of 2.9 in r²SCAN+rVV10, 2.8 in PBEsol and 2.8 in the LDA. Its own record lists a doubt.", "r²SCAN+rVV10": 16.7, "PBEsol": 11.2, "LDA": 19.0}, {"member": "2 F for O", "note": "By formal charges, its ions' shifts give a polarisation in µC/cm² of 2.4 in r²SCAN+rVV10, 2.2 in PBEsol and 2.2 in the LDA.", "r²SCAN+rVV10": 21.9, "PBEsol": 19.3, "LDA": 23.9}, {"member": "2 Sb for Ti", "note": "By formal charges, its ions' shifts give a polarisation in µC/cm² of 1.5 in r²SCAN+rVV10, 1.7 in PBEsol and 1.6 in the LDA.", "r²SCAN+rVV10": 26.7, "PBEsol": 24.1, "LDA": 28.9}, {"member": "2 Ta for Ti", "note": "As the cell repeats, its added Mg and Ta atoms form endless sheets of sites under 4 Å apart.", "r²SCAN+rVV10": 22.4, "PBEsol": 19.9, "LDA": 24.3}, {"member": "2 interstitial H", "note": "By formal charges, its ions' shifts give a polarisation in µC/cm² of 2.3 in r²SCAN+rVV10, 2.1 in PBEsol and 2 in the LDA.", "r²SCAN+rVV10": 21.5, "PBEsol": 19.9, "LDA": 25.0}], "agreement": {"margin": 0.4, "all methods": {"on_each_member's_sign": {"agree": 7, "disagree": 0}, "on_each_pair's_order": {"agree": 13, "disagree": 2, "too_close_to_tell": 6}}, "PBEsol against r²SCAN+rVV10": {"on_each_member's_sign": {"agree": 7, "disagree": 0}, "on_each_pair's_order": {"agree": 14, "disagree": 1, "too_close_to_tell": 6}, "mean_difference": -2.9, "mean_absolute_difference_as_percent_of_the_mean_size": 13.1, "mean_absolute_difference_in_changes_between_members_as_percent_of_their_mean_size": 36.8}, "LDA against r²SCAN+rVV10": {"on_each_member's_sign": {"agree": 7, "disagree": 0}, "on_each_pair's_order": {"agree": 15, "disagree": 2, "too_close_to_tell": 4}, "mean_difference": 2.31, "mean_absolute_difference_as_percent_of_the_mean_size": 10.5, "mean_absolute_difference_in_changes_between_members_as_percent_of_their_mean_size": 18.1}}}, {"quantity": "the permittivity between fields of ±1 MV/cm along the most polarisable axis", "methods_and_checks": ["DFT in VASP at 0 K, in small ordered cells, from structures that the learned potential PET-MAD proposed. Each functional has its own relaxations. Of the checks against measurements that bear on such cells, r²SCAN+rVV10 passed none and missed 1, as the members' records say. A doped cell is one arrangement in one shape of cell, either of which can decide the sign of a change."], "members": [{"member": "1 O vacancy", "note": "Its own record lists a doubt.", "r²SCAN+rVV10": 53.3, "PBEsol": 61.2, "LDA": 47.5}, {"member": "1 W for Ti", "note": "As the cell repeats, its added Mg and W atoms form endless rows of sites under 4 Å apart.", "r²SCAN+rVV10": 62.2, "PBEsol": 70.8, "LDA": 56.1}, {"member": "1 interstitial Mg", "note": "Its own record lists a doubt.", "r²SCAN+rVV10": 74.4, "PBEsol": 87.2, "LDA": 66.3}, {"member": "2 F for O", "r²SCAN+rVV10": 55.3, "PBEsol": 62.7, "LDA": 50.3}, {"member": "2 Sb for Ti", "r²SCAN+rVV10": 44.3, "PBEsol": 49.3, "LDA": 40.6}, {"member": "2 Ta for Ti", "note": "As the cell repeats, its added Mg and Ta atoms form endless sheets of sites under 4 Å apart.", "r²SCAN+rVV10": 54.7, "PBEsol": 61.7, "LDA": 50.2}, {"member": "2 interstitial H", "r²SCAN+rVV10": 57.8, "PBEsol": 62.2, "LDA": 48.8}], "agreement": {"margin": 2.0, "all methods": {"on_each_member's_sign": {"agree": 7, "disagree": 0}, "on_each_pair's_order": {"agree": 15, "disagree": 0, "too_close_to_tell": 6}}, "PBEsol against r²SCAN+rVV10": {"on_each_member's_sign": {"agree": 7, "disagree": 0}, "on_each_pair's_order": {"agree": 15, "disagree": 0, "too_close_to_tell": 6}, "mean_difference": 7.59, "mean_absolute_difference_as_percent_of_the_mean_size": 13.2, "mean_absolute_difference_in_changes_between_members_as_percent_of_their_mean_size": 29.9}, "LDA against r²SCAN+rVV10": {"on_each_member's_sign": {"agree": 7, "disagree": 0}, "on_each_pair's_order": {"agree": 15, "disagree": 0, "too_close_to_tell": 6}, "mean_difference": -6.03, "mean_absolute_difference_as_percent_of_the_mean_size": 10.5, "mean_absolute_difference_in_changes_between_members_as_percent_of_their_mean_size": 21.8}}}, {"quantity": "the gap, in eV", "methods_and_checks": ["DFT in VASP at 0 K, in small ordered cells, from structures that the learned potential PET-MAD proposed. Each functional has its own relaxations, but for the hybrids and any G₀W₀, which are on the r²SCAN+rVV10 structures. Of the checks against measurements that bear on such cells, HSE06 passed 1 and missed none, as the members' records say. A doped cell is one arrangement in one shape of cell, either of which can decide the sign of a change."], "members": [{"member": "1 O vacancy", "note": "Its own record lists a doubt.", "r²SCAN+rVV10": 2.7, "PBEsol": 2.3, "LDA": 2.28, "HSE06": 3.84, "dielectric-dependent hybrid": 3.78}, {"member": "1 W for Ti", "note": "As the cell repeats, its added Mg and W atoms form endless rows of sites under 4 Å apart.", "r²SCAN+rVV10": 2.58, "PBEsol": 2.19, "LDA": 2.16, "HSE06": 3.72, "dielectric-dependent hybrid": 3.61}, {"member": "1 interstitial Mg", "note": "Its own record lists a doubt.", "r²SCAN+rVV10": 2.38, "PBEsol": 1.99, "LDA": 1.95, "HSE06": 3.53, "dielectric-dependent hybrid": 3.44}, {"member": "2 F for O", "r²SCAN+rVV10": 2.53, "PBEsol": 2.14, "LDA": 2.11, "HSE06": 3.68, "dielectric-dependent hybrid": 3.6}, {"member": "2 Sb for Ti", "r²SCAN+rVV10": 2.75, "PBEsol": 2.36, "LDA": 2.35, "HSE06": 3.94, "dielectric-dependent hybrid": 3.91}, {"member": "2 Ta for Ti", "note": "As the cell repeats, its added Mg and Ta atoms form endless sheets of sites under 4 Å apart.", "r²SCAN+rVV10": 2.59, "PBEsol": 2.19, "LDA": 2.16, "HSE06": 3.74, "dielectric-dependent hybrid": 3.66}, {"member": "2 interstitial H", "r²SCAN+rVV10": 2.53, "PBEsol": 2.16, "LDA": 2.15, "HSE06": 3.68, "dielectric-dependent hybrid": 3.58}], "agreement": {"margin": 0.02, "all methods": {"on_each_member's_sign": {"agree": 7, "disagree": 0}, "on_each_pair's_order": {"agree": 16, "disagree": 0, "too_close_to_tell": 5}}, "PBEsol against r²SCAN+rVV10": {"on_each_member's_sign": {"agree": 7, "disagree": 0}, "on_each_pair's_order": {"agree": 19, "disagree": 0, "too_close_to_tell": 2}, "mean_difference": -0.39, "mean_absolute_difference_as_percent_of_the_mean_size": 15.1, "mean_absolute_difference_in_changes_between_members_as_percent_of_their_mean_size": 7.3}, "LDA against r²SCAN+rVV10": {"on_each_member's_sign": {"agree": 7, "disagree": 0}, "on_each_pair's_order": {"agree": 17, "disagree": 0, "too_close_to_tell": 4}, "mean_difference": -0.414, "mean_absolute_difference_as_percent_of_the_mean_size": 16.1, "mean_absolute_difference_in_changes_between_members_as_percent_of_their_mean_size": 13.9}, "HSE06 against r²SCAN+rVV10": {"on_each_member's_sign": {"agree": 7, "disagree": 0}, "on_each_pair's_order": {"agree": 19, "disagree": 0, "too_close_to_tell": 2}, "mean_difference": 1.15, "mean_absolute_difference_as_percent_of_the_mean_size": 44.7, "mean_absolute_difference_in_changes_between_members_as_percent_of_their_mean_size": 11.3}, "dielectric-dependent hybrid against r²SCAN+rVV10": {"on_each_member's_sign": {"agree": 7, "disagree": 0}, "on_each_pair's_order": {"agree": 18, "disagree": 0, "too_close_to_tell": 3}, "mean_difference": 1.07, "mean_absolute_difference_as_percent_of_the_mean_size": 41.6, "mean_absolute_difference_in_changes_between_members_as_percent_of_their_mean_size": 30.5}}}]}